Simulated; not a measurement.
{"formula": "ScSe2", "space_group": "C2/m", "property": "Seebeck coefficient against doping and temperature", "of": {"carriers": "holes"}, "method": {"name": "Boltzmann equation at a constant relaxation time, on r²SCAN's bands with spin–orbit coupling", "program": "The DFT code and BoltzTraP2 26.3.1", "known_error": "In our tests on 18 doped crystals with gaps under 1 eV in r²SCAN, it missed 76 measured coefficients by 24 μV/K in the median, and nine in ten by under 100."}, "notes": ["BoltzTraP2 interpolated the bands from 497 k-points that symmetry leaves distinct, and misses further points near the edges by about 1 meV.", "Each mass is that of one parabolic band with as many holes and the same conductivity or Seebeck coefficient. Those are of the holes alone, and count the undoped crystal's own among them.", "The values without an axis are for grains of all orientations side by side. In so low a symmetry the axes are the conductivity's principal ones, which are found anew at each doping and temperature.", "While one sign of carrier conducts, the coefficient depends on how the relaxation time changes with energy, and not on its length. The second set of values has scattering in proportion to the density of states, which in doped crystals missed measurements by more, nearly always falling short, and sometimes had the wrong sign.", "Doping only moves the Fermi level in the static crystal's bands, which is crude at 10²¹ per cm³. Phonon drag and polarons are left out, and whether the crystal can be so doped or so heated isn't calculated."], "caution": "Some of these results are doubtful; see the notes after them.", "structure": {"cell": {"a": 14.258, "b": 3.891, "c": 5.368, "beta": 99.61}, "sites": [["Sc", "4i", 0.1761, 0, 0.2168], ["Se", "4i", 0.1872, 0, 0.7228], ["Se", "4i", 0.459, 0, 0.7884]], "relaxed_in": "r²SCAN", "starting_structure": "a calculated one from the Alexandria database"}, "values": {"net_doping_per_cm3": [1e+18, 1e+19, 1e+20, 1e+21], "seebeck_coefficient_microvolt_per_K": {"300 K": [438, 245, 90, 38], "600 K": [179, 329, 168, 77], "900 K": [17, 160, 229, 112]}, "seebeck_coefficient_with_scattering_by_density_of_states_microvolt_per_K": {"300 K": [384, 195, 49, -12], "600 K": [227, 266, 94, -14], "900 K": [64, 154, 136, 5]}, "seebeck_coefficient_by_axis_microvolt_per_K": {"best conducting": {"300 K": [440, 247, 91, 26], "600 K": [322, 336, 165, 55], "900 K": [179, 262, 220, 86]}, "second": {"300 K": [434, 241, 87, 48], "600 K": [48, 319, 170, 95], "900 K": [-99, 67, 235, 132]}, "third": {"300 K": [445, 252, 94, 84], "600 K": [-104, 320, 196, 142], "900 K": [-172, -20, 281, 176]}}, "conductivity_over_relaxation_time_1e18_per_ohm_m_s": {"300 K": [0.065, 0.64, 5.9, 33], "600 K": [0.15, 0.59, 5.3, 31], "900 K": [0.85, 0.97, 4.4, 29]}, "conductivity_over_relaxation_time_by_axis_1e18_per_ohm_m_s": {"best conducting": {"300 K": [0.12, 1.2, 11, 57], "600 K": [0.23, 1.1, 9.8, 52], "900 K": [1.1, 1.5, 7.9, 46]}, "second": {"300 K": [0.066, 0.65, 5.8, 33], "600 K": [0.18, 0.58, 5.1, 33], "900 K": [1.1, 1.1, 4.4, 32]}, "third": {"300 K": [0.0091, 0.091, 0.88, 7.6], "600 K": [0.038, 0.093, 0.85, 8.4], "900 K": [0.29, 0.27, 0.88, 8.9]}}, "undoped_seebeck_coefficient_microvolt_per_K": {"300 K": 50, "600 K": 20, "900 K": -2}, "undoped_seebeck_coefficient_with_scattering_by_density_of_states_microvolt_per_K": {"300 K": 229, "600 K": 117, "900 K": 50}, "undoped_seebeck_coefficient_by_axis_microvolt_per_K": {"best conducting": {"300 K": 342, "600 K": 219, "900 K": -117}, "second": {"300 K": -165, "600 K": -127, "900 K": 165}, "third": {"300 K": -410, "600 K": -255, "900 K": -187}}, "undoped_conductivity_over_relaxation_time_1e18_per_ohm_m_s": {"300 K": 0.0012, "600 K": 0.14, "900 K": 0.85}, "undoped_conductivity_over_relaxation_time_by_axis_1e18_per_ohm_m_s": {"best conducting": {"300 K": 0.0017, "600 K": 0.19, "900 K": 1.1}, "second": {"300 K": 0.0015, "600 K": 0.18, "900 K": 1.1}, "third": {"300 K": 0.00033, "600 K": 0.042, "900 K": 0.3}}, "undoped_carriers_of_each_sign_per_cm3": {"300 K": 9700000000000000.0, "600 K": 1.3e+18, "900 K": 9.2e+18}, "fermi_level_below_the_valence_band_top_eV": {"300 K": [-0.07, 0.0, 0.11, 0.33], "600 K": [-0.16, -0.07, 0.08, 0.31], "900 K": [-0.18, -0.14, 0.02, 0.28]}, "conductivity_mass_in_electron_masses": {"300 K": [0.43, 0.44, 0.47, 0.86], "600 K": [0.49, 0.49, 0.54, 0.9], "900 K": [0.6, 0.61, 0.65, 0.98]}, "seebeck_mass_in_electron_masses": {"300 K": [0.65, 0.65, 0.69, 1.3], "600 K": [0.72, 0.72, 0.78, 1.3], "900 K": [0.87, 0.88, 0.93, 1.4]}, "highest_power_factor_over_relaxation_time_1e10_W_per_m_K2_s": {"300 K": 5.1, "600 K": 19, "900 K": 36}, "doping_at_that_power_factor_per_cm3": {"300 K": 5e+19, "600 K": 1e+21, "900 K": 1e+21}, "seebeck_coefficient_at_that_power_factor_microvolt_per_K": {"300 K": 130, "600 K": 77, "900 K": 112}, "with_a_coefficient_of_at_least_100_microvolt_per_K": {"highest_power_factor_over_relaxation_time_1e10_W_per_m_K2_s": {"600 K": 17}, "doping_at_that_power_factor_per_cm3": {"600 K": 4e+20}, "seebeck_coefficient_at_that_power_factor_microvolt_per_K": {"600 K": 101}}, "gap_of_these_bands_eV": 0.39}, "ground_state": {"method": "r²SCAN", "program": "dft", "energy_above_hull_meV_per_atom": 58, "magnetic_order": "none"}, "notes_on_the_results": {"notes": ["The undoped crystal's own electrons and holes change the coefficient by 10 μV/K or more up to 10¹⁹ per cm³ at 600 K and up to 10¹⁹ at 900 K, and the second set's often at heavier doping and lower temperature too. Those values hang on the gap, and on giving electrons and holes the same relaxation time. r²SCAN usually makes a gap too narrow. HSE06 gives these bands a gap of 0.87 eV.", "The bands have a gap of 0.39 eV, against a gap of 0.41 eV without spin–orbit coupling.", "Within 0.3 eV of their top, the valence bands have maxima at the zone-boundary point k = (1, 0, 0) (one valley). Here k is in the reciprocal axes of the conventional cell. Valleys with a barrier of under 15 meV between them count as one.", "The undoped values hang on the gap, and the coefficient above all on the assumption that electrons and holes have the same relaxation time. At 900 K the two sets disagree even in its sign, so the bands alone don't settle it. At 300 K they hold only for a perfect crystal, since a real one's defects can outnumber so few carriers.", "The highest power factor is sought among the dopings of 10¹⁷ to 10²¹ per cm³ that give the coefficient the carriers' own sign, and leave the Fermi level within 0.5 eV of the gap. At 600 and 900 K it is still rising at one of those limits. At 600 K its coefficient is under 100 μV/K in size, so the carriers' own conduction of heat would leave a poor thermoelectric.", "The remaining notes are on the crystal's structure and ground state.", "In r²SCAN, a gap as narrow as this crystal's is often half the real one, or less."]}, "run_times": {"this_property": ["r²SCAN+SOC single point with band energies, 3 runs (6 atoms, 144 k-points): from 14 s (bands at 86 k-points) to 28 s (bands at 222 k-points) on 16 vCPUs (AMD EPYC), summing to 64 s.", "BoltzTraP2, band interpolation and Boltzmann transport (6 atoms, 7 bands, 497 irreducible k-points): 7 s on 4 vCPUs (AMD EPYC).", "BoltzTraP2, band interpolation and search for valleys (6 atoms, 7 bands, 497 irreducible k-points): 6 s on 4 vCPUs (AMD EPYC).", "Together these used 18 vCPU-minutes."]}}